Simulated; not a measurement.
{"formula": "YCo3Al2", "space_group": "P6/mmm", "property": "Bader charges", "method": {"name": "r²SCAN, with Bader's analysis of the density", "program": "our DFT code", "known_error": "In our tests on over 100 crystals, our DFT code's and VASP's mean charges of an element differed by 0.01 e in the median, and by about 0.3 e at most, in perchlorates, where our DFT code's match a calculation with all the electrons."}, "notes": ["A Bader charge is not an oxidation state: in a salt it's usually smaller, and in an alloy it also counts how the atoms share the space.", "Our own script averages the atoms' charges, and gives any maximum of the density on a bond between two like atoms of a non-metal or metalloid to those atoms.", "Electrons between the atoms, as in an electride, count as an atom's unless the density has a maximum there.", "The remaining notes are on the crystal's structure and ground state.", "r²SCAN puts the magnetic metals Cr, Fe and Co too low in energy beside many of their compounds, so one that has been made can seem unstable, most of all where that element is among its competing phases.", "r²SCAN can give a metal moments that are too large, or that the real one lacks, and can choose the wrong order."], "caution": "The crystal's structure or ground state is in some doubt; see the notes after the results.", "values": {"mean_charges_e": {"Y": 1.65, "Co": -1.56, "Al": 1.51}, "mean_basin_volumes_Å3": {"Y": 15.1, "Co": 19.4, "Al": 7.7}}, "structure": {"cell": {"a": 5.186, "c": 3.799}, "sites": [["Y", "1a", 0, 0, 0], ["Co", "3g", 0.5, 0, 0.5], ["Al", "2c", "1/3", "2/3", 0]], "relaxed_in": "r²SCAN", "starting_structure": "a guess, made by putting other elements into a known structure and scaling its cell"}, "ground_state": {"method": "r²SCAN", "program": "our DFT code", "energy_above_hull_meV_per_atom": 89, "magnetic_order": "antiferromagnetic"}, "notes_on_the_results": {"notes": ["The remaining notes are on the crystal's structure and ground state.", "The crystal's relaxation moved far from the starting structure.", "Another structure of this formula, one built by analogy with a form of YCo₃Ga₂, in space group P6/mmm too but with its atoms arranged differently, lies 39 meV per atom below the crystal."]}, "run_times": {"this_property": ["Our DFT code, r²SCAN single point with Bader charges (12 atoms, 700 k-points, spin-polarised): 23 s on 16 vCPUs (AMD EPYC)."]}}